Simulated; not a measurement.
{"step": "BOC(CH3)(CHC(CH3)(O))* → acac* + B*", "abbreviations": {"acac": "acetylacetonate, C5H7O2"}, "face": "Ru(0001)", "about": "Part of a network of reactions for the thermal atomic layer deposition of Ru on itself. The slab was cut from the crystal at rev-vdW-DF2's lattice (a = 2.711, c = 4.276 Å), and is 6.4 Å thick, with its lowest 50% of atoms held. In rev-vdW-DF2's tests of this slab with Cl, CO and an adatom, a finer k-mesh than the energies' moved an energy of adsorption by up to 0.01 eV (0.5%), a wider cell (where the site was the same) by 0.01 eV (0.6%), and more held layers by 0.07 eV (3.3%), where the percentages are of those energies' mean size.", "method": "Plane-wave PAW DFT in our DFT code. rev-vdW-DF2 made the structures and vibrations, from starts that learned potentials proposed, and r²SCAN+rVV10, optB88-vdW and RPBE are single points on those structures. optB88-vdW is close kin to rev-vdW-DF2, so their agreement shows little, and RPBE has no dispersion, so it binds large fragments too weakly. A star marks what is adsorbed. Each fragment is alone in its cell on a clean face, where a film that grows is crowded and rough. Energies are electronic, with no zero-point energy unless they say so. The slab is Ru64, with its lowest 32 atoms held, in a cell of 1.02 nm² by 25 Å, with a dipole correction. Its k-mesh is 2×2 shifted for structures and 3×3 shifted for energies, which are extrapolated from a Gaussian smearing of 0.2 eV. Each energy had a search for lower electronic states. rev-vdW-DF2's also tested for a magnet, and the other methods have spin only where it found one. Wavenumbers are with the slab held still, so by the reduced mass the stretch of a bond to one of its atoms is too low, by up to about half where that atom is much the lighter. Reactants and products are each at their lowest found, and apart, from runs that aren't among those timed here. Atoms count as bonded within 1.22 times the sum of their covalent radii plus 0.1 Å, and hollows of different stacking aren't told apart.", "search": "The learned potential PET-MAD began 18 scans and 40 guesses with the bonds half made, and refined the lowest, which it also tried at 24 other places. Another learned potential climbed from 32 copies of the lowest tops. DFT tried 3 of the lowest paths, and a lower one may exist. Moves between sites and conformers are taken to be faster than the step. One calculator jumped between all these structures, which is the likely cause of any warning on its trajectory's energy.", "known_errors": ["Against 15 barriers of small molecules on Ru, Rh, Ir and NiAl, derived from measurements (three are those of functionals that match molecular beams, one of them RPBE), the mean absolute error was 0.41 eV (46% of the mean size) in rev-vdW-DF2, 0.50 (55%) in r²SCAN+rVV10, 0.35 (39%) in optB88-vdW and 0.16 (18%) in RPBE. On average rev-vdW-DF2 put the 7 from the gas 0.56 eV (77%) too low, the 5 splittings on the surface 0.29 eV (31%) too low and the 3 recombinations 0.28 eV (22%) too high. In rev-vdW-DF2, 29 differences between them of over 0.2 eV (0.87 on average) were 58% off, and 86% had the right sign. So rev-vdW-DF2 missed our pass mark (0.2 eV and 25%, with differences under 50% off and 85% right in sign). RPBE met it. Trends between faces are barely tested. No measured case had a halogen, a precursor or a large ligand, or was on Mo or a silicide.", "A random 162 steps were searched again on PET-MAD alone, about three times as hard and from another seed. In rev-vdW-DF2 its top was over 0.1 eV lower (about 14% of a typical barrier) in 24, and that much higher in 11. Only 10 of the lower ones were converged saddles that lead to the products, and those were at most 0.5 eV lower.", "As a test of the program alone, VASP made r²SCAN+rVV10 single points on the same structures for 1099 steps of smaller fragments without spin. Its barriers differed from our DFT code's by a mean 0.004 eV (0.6% of their mean size), and by at most 0.03."], "outcome": "The top is a saddle that was converged on DFT's forces, with a negative curvature along its mode. DFT relaxations from its two sides gave the structures before and after it. Those could stop at 0.05 eV/Å, so either may be a shelf and no true minimum.", "top_above_the_reactants_eV": {"rev-vdW-DF2": 1.25, "r²SCAN+rVV10": 1.17, "optB88-vdW": 1.25, "RPBE": 1.24, "range": "0.08 eV, 7% of their mean size (0.08 eV without RPBE)"}, "reaction_energy_eV": {"rev-vdW-DF2": 0.43, "r²SCAN+rVV10": 0.33, "optB88-vdW": 0.46, "RPBE": 0.57, "range": "0.24 eV, 54% of their mean size (0.13 eV without RPBE)", "signs": "agree"}, "rates": {"about": "By transition-state theory, at kT/h over the highest in free energy of the top and the two sides, with no tunnelling, diffusion or count of equivalent paths. Where two fragments meet, a constant is per site, and is to be multiplied by both coverages. The adsorbate's atoms vibrate harmonically on a rigid slab, with imaginary modes and those under 50 cm⁻¹ raised to that, which understates the entropy of what is loosely bound.", "°C": [200, 300, 400], "forward": {"rev-vdW-DF2_zero_point_change_to_the_top_eV": -0.02, "rev-vdW-DF2_prefactor_over_the_top_at_300_°C_per_s": "1.2e+13", "log10_rate_constant_per_s": {"rev-vdW-DF2": [0.0, 2.3, 3.9], "r²SCAN+rVV10": [0.8, 3.0, 4.5], "optB88-vdW": [0.0, 2.3, 3.9], "RPBE": [0.1, 2.4, 4.0], "range": [0.8, 0.7, 0.6], "range_without_RPBE": [0.8, 0.7, 0.6]}}, "backward": {"rev-vdW-DF2_zero_point_change_to_the_top_eV": -0.04, "rev-vdW-DF2_prefactor_over_the_top_at_300_°C_per_s": "6.9e+13", "log10_rate_constant_per_s": {"rev-vdW-DF2": [5.4, 6.9, 8.0], "r²SCAN+rVV10": [5.2, 6.7, 7.8], "optB88-vdW": [5.7, 7.2, 8.2], "RPBE": [7.1, 8.3, 9.2], "range": [1.9, 1.6, 1.4], "range_without_RPBE": [0.5, 0.5, 0.4]}}}, "in_rev-vdW-DF2": {"apart": {"BOC(CH3)(CHC(CH3)(O))*": "B to 3 Ru; C to 1 Ru (×2); O to 1 Ru", "B*": "B to 3 Ru", "acac*": "C to 1 Ru (×2); O to 2 Ru (×2); C to 2 Ru"}, "along_the_path": {"before": {"eV_against_the_top_on_the_structures_mesh": -0.72, "parting_B1–O2_Å": 1.43, "bonded": "B to 3 Ru; O to 1 Ru (×2); C to 1 Ru (×4); H to 1 Ru"}, "top": {"eV_against_the_top_on_the_structures_mesh": 0.0, "parting_B1–O2_Å": 2.13, "bonded": "B to 3 Ru; O to 1 Ru (×2); C to 1 Ru (×2)"}, "after": {"eV_against_the_top_on_the_structures_mesh": -0.6, "parting_B1–O2_Å": 3.12, "bonded": "B to 3 Ru; O to 2 Ru (×2); C to 1 Ru (×3)"}}, "at_the_top": {"bonds_to_the_slab_Å": {"B1–Ru(s)": [1.99, 2.01, 2.1], "O2–Ru(s)": [2.14], "C3–Ru(s)": [2.52], "C8–Ru(s)": [2.25], "O15–Ru(s)": [2.11]}, "own_bonds_Å": {"O2–C3": 1.32, "C3–C4": 1.5, "C3–C8": 1.45, "C8–C10": 1.45, "C10–C11": 1.5, "C10–O15": 1.27}, "bader_charge_e": -0.52, "bader_charges_e": {"B1": 0.14, "O2": -1.04, "C3": 0.6, "C4": -0.03, "C8": -0.13, "C10": 0.79, "C11": 0.0, "O15": -1.09}, "work_function_eV": {"clean": 5.3, "with_it": 4.27}, "d_band_centre_of_the_bonded_atoms_when_clean_eV": -1.46, "largest_move_of_a_slab_atom_Å": 0.12, "wavenumbers_cm-1": "79i 44 81 100 105 152 191 244 252 270 293 325 369 400 453 493 507 519 558 618 816 862 892 949 970 977 987 1137 1194 1259 1325 1333 1364 1374 1405 1421 1446 1457 2554 2927 2928 3000 3043 3045 3062", "structure_Å": "B1 0.00 0.00 1.23; O2 -0.06 1.91 2.16; C3 -1.15 2.67 2.21; C4 -2.41 2.01 2.68; H5 -2.19 1.47 3.62; H6 -3.24 2.71 2.84; H7 -2.76 1.15 2.03; C8 -1.06 4.11 2.32; H9 -1.94 4.59 2.76; C10 0.19 4.81 2.55; C11 0.19 5.98 3.48; H12 -0.77 6.51 3.48; H13 1.00 6.68 3.21; H14 0.39 5.61 4.50; O15 1.31 4.41 2.09; Ru(s) 1.47 -0.74 0.06; Ru(s) 0.04 1.72 0.03; Ru(s) -1.43 -0.75 0.06; Ru(s) -1.36 4.02 0.09; Ru(s) 1.41 4.01 0.02"}}, "run_times": ["a search for a fragment's poses with the learned potential PET-MAD (79 atoms): 607 s on 16 vCPUs (Intel Xeon).", "a search for a step's saddles with the learned potential PET-MAD (79 atoms): 1,534 s on 16 vCPUs (AMD EPYC).", "rev-vdW-DF2 search for a saddle and its ends in our DFT code, with the learned potential PET-MAD choosing the steps, 2 runs (79 atoms): 765 to 844 s each on 16 vCPUs (AMD EPYC, Intel Xeon).", "rev-vdW-DF2 relaxation of a slab in our DFT code (64 atoms): 29 s on 16 vCPUs (AMD EPYC).", "rev-vdW-DF2 single point on a slab in our DFT code, with a search for lower electronic states, 3 runs (64 to 79 atoms): 18 to 623 s each on 16 vCPUs (AMD EPYC).", "r²SCAN+rVV10 single point on a slab in our DFT code, with a search for lower electronic states, 2 runs (64 to 79 atoms): 115 to 380 s each on 16 vCPUs (AMD EPYC, Intel Xeon).", "optB88-vdW single point on a slab in our DFT code, with a search for lower electronic states, 2 runs (64 to 79 atoms): 35 to 84 s each on 16 vCPUs (AMD EPYC, Intel Xeon).", "RPBE single point on a slab in our DFT code, with a search for lower electronic states, 2 runs (64 to 79 atoms): 31 to 122 s each on 16 vCPUs (AMD EPYC).", "searches for saddles and their ends with a learned potential, and not DFT (79 atoms): 8 s on one shared H100.", "rev-vdW-DF2 force constants of an adsorbate by finite differences in our DFT code, 3 runs (79 atoms): 495 to 1,779 s each on 16 vCPUs (AMD EPYC, Intel Xeon)."]}